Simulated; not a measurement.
{"formula": "Ca2(Se2O5)(SeO3)", "space_group": "P-1", "property": "point defect", "of": {"defect": "interstitial Ca"}, "method": {"name": "HSE06 supercell at one k-point, with the atoms held where r²SCAN left them after a search in PBEsol, and corrected for its size", "program": "VASP 6.6.1, with our DFT code for the band gap and the permittivities, and pydefect 0.10.1 for the correction"}, "notes": ["Charges from +2 to −2 were calculated, in a supercell of 78 atoms whose images lie 10.5 Å apart. There, at one mean-value k-point, away from Γ, VASP relaxed eleven defect structures with PBEsol, and then, with r²SCAN, the best at each charge that the defect held. A relaxation stops, often at its first step in the second functional, once it is predicted to gain under 4 meV more in the first or 8 meV in the second, and that gain is counted. One that runs out of steps may have up to 50 meV left. The size correction (after Kumagai and Oba) uses a static permittivity of 6.0 to 11.7 by axis.", "A charge more negative than 0 would be unusual for this defect, and isn't counted.", "Only its likeliest places were calculated, so a lower one may have been missed. Only the nearest neighbours are listed, so longer bonds may be left out.", "The remaining notes are on the crystal's structure and ground state.", "The gap in r²SCAN is typically 20 to 30% too narrow, by our tests."], "caution": "Some of these results are doubtful; see the notes after them.", "structure": {"cell": {"a": 5.521, "b": 8.255, "c": 8.725, "alpha": 92.8, "beta": 95.91, "gamma": 97.33}, "sites": [["Ca", "2i", 0.2079, 0.3392, 0.0381], ["Ca", "2i", 0.258, 0.5442, 0.6525], ["Se", "2i", 0.225, 0.1774, 0.4207], ["Se", "2i", 0.2734, 0.9435, 0.8177], ["Se", "2i", 0.3242, 0.6899, 0.2396], ["O", "2i", 0.0054, 0.0222, 0.3112], ["O", "2i", 0.0484, 0.3147, 0.4782], ["O", "2i", 0.0484, 0.5733, 0.1788], ["O", "2i", 0.1819, 0.7547, 0.8702], ["O", "2i", 0.2486, 0.0731, 0.9628], ["O", "2i", 0.3674, 0.2668, 0.2798], ["O", "2i", 0.4114, 0.6267, 0.4159], ["O", "2i", 0.4903, 0.4178, 0.86]], "relaxed_in": "r²SCAN", "starting_structure": "a calculated one from the Materials Project"}, "values": {"host_band_gap_eV": 4.92, "stable_charges": [2, 1, 0], "further_charges_may_be_stable": true, "transition_levels": [{"charges": "+2/+1", "above_valence_band_eV": 2.2, "below_conduction_band_eV": 2.73}, {"charges": "+1/0", "above_valence_band_eV": 2.84, "below_conduction_band_eV": 2.09}]}, "ground_state": {"method": "r²SCAN", "program": "our DFT code", "energy_above_hull_meV_per_atom": 0, "magnetic_order": "none"}, "notes_on_the_results": {"notes": ["VASP then ran HSE06 on five of the defect's structures and on the perfect cell, with the atoms held. Those are the states that were stable in r²SCAN or might become so, and the hybrid hasn't tested any other charge. The valence-band top is the perfect cell's highest level, moved by r²SCAN's step from its k-point to the true top, and the gap of 4.9 eV is HSE06's by our DFT code.", "The study in r²SCAN has these doubts. At a charge of −1, but for the move of the conduction-band bottom to HSE06's, electrons are bound hardly more deeply than in the perfect crystal, if at all, and may lie on the host. So that charge isn't counted. Whether a charge more negative than 0 is stable isn't known, since that turns on an energy that this method can't give. The hybrid ran only on its structures, so a level beside a charge of −1 isn't settled here either.", "As the Fermi level rises through the gap, the defect's charge seems to go from +2 to +1, then 0, then −1, then −2. (+2/+1) lies 2.20 eV above the valence-band top and 2.73 eV below the conduction-band bottom. (+1/0) lies 2.84 eV above the valence-band top and 2.09 eV below the conduction-band bottom. (0/−1) isn't settled, and came out 3.84 eV above the valence-band top and 1.09 eV below the conduction-band bottom. (−1/−2) isn't settled, and came out 4.26 eV above the valence-band top and 0.66 eV below the conduction-band bottom.", "Counting from the valence-band top, the study from r²SCAN's energies, in the same gap, has (+2/+1) at 2.13 eV; (+1/0) at 2.74 eV; (0/−1) at 3.66 eV; (−1/−2) at 4.23 eV. Not all of that study's levels are settled.", "At a charge of +2, it has 6 O at 2.25 to 2.48 Å, and 2 O atoms have moved 0.7 to 0.8 Å off their sites. At a charge of +1, with one unpaired electron and 58% of the atoms' spin on one Se, it has 6 O at 2.28 to 2.56 Å, and 2 O atoms have moved 0.6 to 0.8 Å off their sites. At a charge of 0, it has 6 O at 2.19 to 2.60 Å, and one O atom has moved 1.0 Å away from it. At a charge of −1, with one unpaired electron and 49% of the atoms' spin on one Se, it has 6 O at 2.21 to 2.57 Å, and 2 O atoms have moved 0.8 to 0.9 Å off their sites. At a charge of −2, it has 5 O at 2.24 to 2.42 Å, and 5 O atoms have moved 0.7 to 1.0 Å off their sites.", "At a charge of −2, HSE06 leaves a force of 0.8 eV/Å, net of any in the perfect cell, on an atom, so that state might gain up to some tenths of an eV by relaxing.", "At a charge of −1 or −2 the defect has more electrons than its kind usually holds. The extra electrons may be trapped on the host's atoms beside it, and no run shows whether they would be lower if trapped far away.", "HSE06 often makes so wide a gap too narrow, by a few tenths of an eV or, in the widest, by over 2 eV, so levels may lie further from one edge or both than is given, and one just inside the true gap may be missed."], "on_the_method": {"known_error": "This sort of defect wasn't checked systematically, but donors' levels deeper than 0.1 eV were 0.3 eV from measured ones on average, and anion vacancies' 0.5 eV."}}, "run_times": {"this_property": ["Our DFT code, r²SCAN single point (26 atoms, 24 k-points): 18 s on 4 vCPUs (AMD EPYC).", "Our DFT code, HSE06 single point with band energies (26 atoms, 18 k-points, bands at 2 k-points): 3.3 min on 16 vCPUs (AMD EPYC).", "Our DFT code, r²SCAN single point with band energies (26 atoms, 64 k-points, bands at 4 k-points): 13 s on 16 vCPUs (AMD EPYC).", "Our DFT code, r²SCAN DFPT Γ-point phonons, permittivity and Born charges with their ground state (26 atoms, 24 k-points, further k-points of its own for the field's response): 90 s on 16 vCPUs (AMD EPYC).", "pydefect, finite-size charge corrections, 17 runs: 2 to 3 s each on 4 vCPUs (AMD EPYC), summing to 40 s.", "Its runs, timed or not, include those on the perfect crystal, and the semilocal search for the defect's structures."]}}